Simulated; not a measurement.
{"formula": "Sr6Bi2PN", "space_group": "P2_1/c", "property": "Bader charges", "method": {"name": "r²SCAN+rVV10, with Bader's analysis of the density", "program": "our DFT code", "known_error": "In our tests on over 100 crystals, our DFT code's and VASP's mean charges of an element differed by 0.01 e in the median, and by about 0.3 e at most, in perchlorates, where our DFT code's match a calculation with all the electrons."}, "notes": ["A Bader charge is not an oxidation state: in a salt it's usually smaller, and in an alloy it also counts how the atoms share the space.", "Our own script averages the atoms' charges, and gives any maximum of the density on a bond between two like atoms of a non-metal or metalloid to those atoms.", "The values leave out spin–orbit coupling.", "The remaining notes are on the crystal's structure and ground state.", "Without spin–orbit coupling, the gap in r²SCAN+rVV10 of a compound of Pb, Bi or Po can be far wider than the real one, as it is in PbTe and Bi₂Te₃.", "With spin–orbit coupling a gap in r²SCAN+rVV10 is usually too narrow, so it needn't be nearer the real one than the gap without."], "structure": {"cell": {"a": 7.683, "b": 7.71, "c": 13.352, "beta": 125.06}, "sites": [["Sr", "4e", 0.2099, 0.0097, 0.2639], ["Sr", "4e", 0.2535, 0.6971, 0.0289], ["Sr", "4e", 0.3319, 0.2235, 0.0277], ["Bi", "4e", 0.2552, 0.0298, 0.7502], ["P", "2a", 0, 0, 0], ["N", "2d", 0.5, 0, 0.5]], "relaxed_in": "r²SCAN+rVV10", "starting_structure": "a calculated one from the Alexandria database"}, "values": {"mean_charges_e": {"Sr": 1.37, "Bi": -2.03, "P": -2.09, "N": -2.06}, "mean_basin_volumes_Å3": {"Sr": 21.9, "Bi": 65.3, "P": 39.3, "N": 22.6}}, "ground_state": {"method": "r²SCAN+rVV10", "program": "our DFT code", "energy_above_hull_meV_per_atom": 36, "magnetic_order": "none"}, "run_times": {"this_property": ["Our DFT code, r²SCAN+rVV10 single point with Bader charges (20 atoms, 75 k-points): 23 s on 16 vCPUs (AMD EPYC)."]}}